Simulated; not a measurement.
{"formula": "WPd2Cu", "space_group": "R3m", "property": "optical response and colour of a metal", "method": {"name": "r²SCAN", "program": "dft", "known_error": "In our tests on 21 metals, its reflectance near 633 nm missed the measured one by 4 percentage points in the median, but by 19 to 28 in copper, TiN and AuAl₂, and in an earlier test by 38 in VN."}, "notes": ["The spectrum is that of independent particles, without local fields or spin–orbit coupling. The free electrons' damping isn't calculated, but taken as 0.1 eV. The transitions between bands are smeared by 0.1 eV, and their lifetimes, which would smooth peaks and dips, are left out.", "A reflectance is a flat surface's at normal incidence, and the colour is that of its mirror reflection in daylight. They and ε are means over polarisations. The film is free-standing and has that mean ε, and the sunlight is AM1.5G. The sphere is far smaller than the wavelength, and a value for a range is a mean over photon energy.", "r²SCAN puts the filled d bands of Cu too high, so any transitions from them begin too low, in a true metal by some tenths of an eV.", "The lowest plasmon is taken as the first energy at which ε₁ rises through zero with an ε₂ under 2, or under 5 if that zero is sharp. The strongest peak of energy loss can lie far higher. Over 8 eV ε₁ often grazes zero, so the plasmon can be many eV wide, and another zero could have counted. Its energy hasn't been tested against measurement."], "structure": {"cell": {"a": 2.777, "c": 25.896}, "sites": [["W", "3a", 0, 0, 0], ["Pd", "3a", 0, 0, 0.2485], ["Pd", "3a", 0, 0, 0.4188], ["Cu", "3a", 0, 0, 0.8335]], "relaxed_in": "r²SCAN", "starting_structure": "a calculated one from the Alexandria database"}, "values": {"unscreened_plasma_energy_of_free_electrons_eV": 6.05, "least_unscreened_plasma_energy_over_polarisations_eV": 4.76, "polarisation_of_plasmon_and_onset": "across c", "lowest_plasmon_eV": 10.82, "interband_onset_eV": null, "reflectance_percent": {"450 nm": 59, "550 nm": 59, "633 nm": 60, "650 nm": 61}, "permittivity_at_633_nm": {"ε1": -5.2, "ε2": 22}, "interband_ε2": {"0.5 eV": 58, "0.75 eV": 60, "1 eV": 49, "1.25 eV": 38, "1.5 eV": 29, "2 eV": 21, "3 eV": 16, "5 eV": 9.6}, "plasmonic_quality_−ε1/ε2_at_633_nm": 0.24, "colour_CIELAB": {"L*": 81, "a*": 0, "b*": 0, "C*": 0}, "sunlight_absorbed_by_an_opaque_piece_percent": 33, "daylight_through_a_10_nm_film_percent": 19, "width_of_hyperbolic_range_eV": 0.0, "absorption_of_a_small_sphere_in_water_um2_per_um3": {"400 to 700 nm": 13, "700 to 1350 nm": 3.8}, "mean_interband_ε2_from_800_to_2500_nm": 47}, "ground_state": {"method": "r²SCAN", "program": "dft", "energy_above_hull_meV_per_atom": 132, "magnetic_order": "none"}, "notes_on_the_results": {"notes": ["The free electrons' plasma energy is 6.05 eV (6.6 across c and 4.8 along c). The plasmon is given for light polarised across c, where the crystal conducts best. With the transitions between bands, the lowest plasmon lies at 10.82 eV, where that polarisation's ε₁ rises through zero and ε₂, with the free electrons' part, is 1.9.", "For light polarised across c, the ε₂ of the transitions between bands is already over 1 at 0.3 eV, the lowest energy that is looked at, so no onset is given. A clear window, in which it stays under 1 just above the plasmon, is looked for only where the plasmon lies under 5 eV.", "At 633 nm, depending on the polarisation, it reflects 58% across c and 63% along c, a contrast of 5 points.", "The absorption of a small sphere of it in water has no strong, clear peak between 0.5 and 5 eV, but rises to 55 μm² per μm³ by 5 eV. The sphere's plasmon needs ε₁ near −3.5 and a small ε₂.", "From 0.68 eV to 0.95 eV, ε₁ is negative for one polarisation and positive for another, and that is the widest of several such stretches. But to count as hyperbolic it has to be larger in size than ε₂ in both, and no such range is 0.05 eV wide. Within that stretch it comes nearest at 0.80 eV, where ε is −58 + 65i across c and 13 + 64i along c."]}, "run_times": {"this_property": ["r²SCAN single point with independent-particle optics (4 atoms, 1,024 k-points, 71 bands, k·p interpolation between the k-points): 60 s on 4 vCPUs (Intel Xeon)."]}}